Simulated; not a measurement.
{"formula": "CuC4N10H10Br2", "space_group": "P-1", "property": "orbital make-up of the electronic states", "method": {"name": "r²SCAN+rVV10, with Löwdin's projections of the states", "program": "our DFT code", "known_error": "In our tests on 61 crystals, our DFT code and VASP agreed within 0.05 eV on a centre and 1 point on a share nine times in ten, but another choice of orbitals often changes a share by 10 to 60% of itself, and typically moves a centre by 0.1 eV, or by 0.3 for an early metal's d and 0.7 for a metal's p."}, "notes": ["Our DFT code projects the states on free atoms' orbitals, made orthogonal by Löwdin's method, and our own script averages over energy, so counts and shares are approximate.", "A shell's centre is the mean energy of the middle 80% of its filled states, over all its element's atoms, and its marks are the means around their 10% and 90% points. Its count includes its share of the bonds, so a formally empty shell has one too.", "Energies are from the valence-band top, and states are counted down to −12 eV. A shell may have gaps between its marks, so its centre is a mean and needn't be a level. Weight in a distant band can pull a mark far out, and the centre too.", "The shares of the highest filled and the lowest empty state are means over any states that are degenerate with them. Those within 0.3 eV can differ, since a flatter band nearby can outweigh that state.", "The rest of the states lies in shells that aren't named, such as most elements' outer s, or in no orbital, as between the atoms. Most metals' empty p shells aren't projected on, so their neighbours' counts and shares take in part of that weight.", "These states are calculated without spin–orbit coupling, which would split Br 4p.", "The remaining notes are on the crystal's structure and ground state.", "r²SCAN binds monovalent Cu in halides too weakly against divalent Cu and the metal, by 0.3 to 0.5 eV for each Cu atom in our tests against measurement. So it makes the real CuCl, CuBr and CuI unstable, and halides with less Cu too stable.", "Without a U, the gap in r²SCAN+rVV10 of a compound with moments on an open d shell can be several times too narrow.", "r²SCAN+rVV10 can choose the wrong magnetic order, or give one to a crystal that really has none."], "caution": "Some of these results are doubtful; see the notes after them.", "structure": {"cell": {"a": 5.136, "b": 6.376, "c": 9.022, "alpha": 99.41, "beta": 102.87, "gamma": 90.81}, "sites": [["Cu", "1a", 0, 0, 0], ["C", "2i", 0.3174, 0.7432, 0.53], ["C", "2i", 0.4702, 0.7917, 0.1806], ["N", "2i", 0.1582, 0.8883, 0.299], ["N", "2i", 0.2355, 0.8898, 0.1686], ["N", "2i", 0.3438, 0.7942, 0.3831], ["N", "2i", 0.3868, 0.2327, 0.9308], ["N", "2i", 0.4562, 0.2695, 0.6823], ["H", "2i", 0.2378, 0.5793, 0.5122], ["H", "2i", 0.18, 0.8513, 0.5742], ["H", "2i", 0.2525, 0.3484, 0.918], ["H", "2i", 0.5144, 0.7587, 0.6081], ["H", "2i", 0.4928, 0.7444, 0.9611], ["Br", "2i", 0.0124, 0.6622, 0.8225]], "relaxed_in": "r²SCAN+rVV10", "starting_structure": "a measured one from the Crystallography Open Database"}, "values": {"filled_shells": {"Cu 3d": {"electrons_per_atom": 9.4, "centre_eV": -2.23, "lower_mark_eV": -4.0, "upper_mark_eV": -0.8}, "C 2p": {"electrons_per_atom": 2.6, "centre_eV": -5.93, "lower_mark_eV": -9.8, "upper_mark_eV": -3.2}, "N 2p": {"electrons_per_atom": 3.4, "centre_eV": -5.45, "lower_mark_eV": -10.7, "upper_mark_eV": -1.4}, "H 1s": {"electrons_per_atom": 0.6, "centre_eV": -6.4, "lower_mark_eV": -10.2, "upper_mark_eV": -3.8}, "Br 4p": {"electrons_per_atom": 5.6, "centre_eV": -1.22, "lower_mark_eV": -2.9, "upper_mark_eV": -0.4}}, "shares_within_0.3_eV_of_the_valence_band_top_percent": {"N 2p": 34, "Br 4p": 31, "Cu 3d": 27, "C 2p": 1, "H 1s": 1, "the rest": 6}, "shares_within_0.3_eV_of_the_conduction_band_bottom_percent": {"Cu 3d": 50, "Br 4p": 30, "N 2p": 11, "C 2p": 1, "the rest": 7}, "shares_of_the_highest_filled_state_percent": {"Br 4p": 52, "Cu 3d": 24, "N 2p": 17, "C 2p": 1, "the rest": 6}, "shares_of_the_lowest_empty_state_percent": {"Cu 3d": 52, "Br 4p": 29, "N 2p": 10, "C 2p": 1, "the rest": 8}, "other_spins_edge_below_the_valence_band_top_eV": 0.11, "other_spins_edge_above_the_conduction_band_bottom_eV": 2.08, "top_and_bottom_have_opposite_spins": true}, "ground_state": {"method": "r²SCAN+rVV10", "program": "our DFT code", "energy_above_hull_meV_per_atom": 252, "magnetic_order": "ferromagnetic", "kind_of_order_is_decided_in_this_method": false}, "notes_on_the_results": {"notes": ["What a shell has below the lowest energy that is counted, as in the 2s bands of N, O and F, is left out, so its count can be short. That limit may run through a band here, so the marks and centres of N 2p and H 1s may depend on it.", "The remaining notes are on the crystal's structure and ground state.", "The magnetic order is undecided, since the lowest states are too close to rank with confidence.", "The gap depends on the order: in r²SCAN+rVV10 and on the same k-points, another state, with opposed spins and no net moment, has a gap that is 0.08 eV wider."]}, "run_times": {"this_property": ["Our DFT code, r²SCAN+rVV10 single point with density of states (27 atoms, 60 k-points, 693-point k-mesh for the density of states, spin-polarised): 77 s on 16 vCPUs (AMD EPYC)."]}}